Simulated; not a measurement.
{"material": "amorphous SiO₂/largely crystalline HfO₂ with an oxide layer of 75% Yb and 25% Ti", "family": "dipole layers between amorphous silica and largely crystalline hafnia", "design": {"dopant": "Ti", "codopant": "Yb", "share": 75}, "added_cations_1e14_per_cm2": {"Ti": 1.81, "Yb": 5.44}, "method": "Learned potentials made this structure. NEP89 quenched the two films, and PET-MAD relaxed them, and then, with every mass set to 25 u, melted the middle of the stack at 5000 K, held it at 3200 K for 4.5 ps, cooled it to 1400 K in 9 ps and then to 100 K, and relaxed it. r²SCAN in VASP at 420 eV (PAW, Γ point, dipole correction) then relaxed it for up to 12 steps, towards 0.12 eV/Å. Atoms tagged 0 stayed where the potentials put them, and those tagged 2 moved as one body. A threshold shift is the vacuum step of a blank, which is the same stack with a layer of HfO₂, less this stack's. The learned potential is poor for open 4f shells, so it melted Lu in place of Yb, and only the DFT relaxation tells the two apart. There Yb is trivalent, with its 4f electrons held in the core, so their levels are left out of the gap. Our DFT code has no PAW file of Eu, Gd or Yb with 4f in the core, so VASP calculated these cells. The undoped ones are our DFT code's.", "check_against_measurements": "This method missed its check: for six elements, differences between mean shifts were 0.32 V off, where 0.25 was allowed and predicting no change gives 0.44. That supports a large change's direction, and not its size. The other quantities are unchecked. Measured with Ti alone, in other stacks: about +0.25 V for 1 nm of its oxide (Maeng et al., Applied Physics Letters 96, 082905, 2010). No measured shift was compared for Yb.", "limits": "There is no silicon channel, gate metal or fixed charge, and the layer was put at the interface by hand. The potentials have no explicit long-range electrostatics. PET-MAD's energies favour large dipoles more than r²SCAN's do, so it probably exaggerates differences between layers. The slab's free faces can set its gap. The melt's height is fixed by an assumed volume for each oxide, which the added thickness mostly repeats.", "note": "This is one small glass. Its step scatters from glass to glass by 0.6 to 1.2 V, depending on the layer, so only the mean of many is a prediction. A state's shares are of its weight inside VASP's PAW spheres, and another division would give other shares.", "zero_of_the_shifts": "The blank only adds HfO₂ to HfO₂, which should shift nothing, yet its vacuum step lies 0.26 ± 0.05 V from that of the stack with no layer, for an unknown cause. So the zero of these shifts is unsure by about that much, and those from the blank were mostly more negative than the measured ones. This layer's mean shift is negative from the blank and positive from the stack with no layer, so the calculation doesn't show which way it moves a threshold.", "threshold_shift_of_all_cells_V": {"mean": -0.137, "standard_error": 0.068, "cells": 126, "mean_from_the_stack_with_no_layer": 0.123}, "r2SCAN": {"vacuum_step_hafnia_less_silica_eV": -1.058, "slab_gap_eV": 3.568, "highest_filled_state_shares": {"O": 0.97, "Si": 0.03, "Hf": 0.0, "Ti": 0.0, "Yb": 0.0}, "lowest_empty_state_shares": {"O": 0.08, "Si": 0.0, "Hf": 0.07, "Ti": 0.81, "Yb": 0.04}, "threshold_shift_V": -0.847, "largest_force_left_eV_per_angstrom": 0.19, "dopants": {"Ti": {"effective_coordination_number": 4.47, "oxygen_bond_angstrom": 1.894, "share_of_its_oxygens_on_Si": 0.3, "share_of_its_oxygens_on_Hf": 0.5}, "Yb": {"effective_coordination_number": 5.35, "oxygen_bond_angstrom": 2.211, "share_of_its_oxygens_on_Si": 0.4, "share_of_its_oxygens_on_Hf": 0.68}}, "Si_O_Si_bridges": 41, "oxygens_on_one_Si": 13, "O_O_bonds": 0}, "structure_from_the_learned_potentials": {"cell_angstrom": [10.5, 10.5, 29.0], "elements": "O O O O O Si O Si O O O O Si O Si O Si O Si O O O O Si O Si Si Si O Si O O O Si O Si Si O Si Si O O Si O O Si O Si O O O O O O O Si Si O O O O Si O O O O O O Si O O Si O Hf O O O O Hf Hf O O Hf O O Hf O O Hf O Hf O O O O O Hf O Hf O O O O O O O Hf O O O Hf Hf Hf O O Hf O Hf Hf O O O Hf Hf Hf O O O O O O Hf Hf Hf O O Hf O O O O O O Hf Ti Yb O Yb O O O Yb O O O O O O Yb Ti Yb Yb O O O", "tags": "000101110101011001100000000101101110000000101101110011000101111110111101122221211211221121212222121122221221211221121212221111222112111211111212111111111111111111111", "positions_angstrom": [[1.98, 3.914, 7.9], [7.871, 2.614, 8.018], [5.545, 5.747, 6.522], [4.317, 7.155, 9.225], [4.013, 0.08, 5.942], [1.218, 1.851, 11.88], [3.156, 5.029, 10.04], [0.434, 4.978, 11.636], [9.98, 6.447, 5.14], [8.172, 2.799, 12.421], [4.756, 4.007, 8.289], [9.183, 4.727, 19.105], [0.583, 4.335, 8.629], [5.654, 8.865, 10.582], [4.491, 9.686, 11.461], [0.914, 9.46, 8.879], [7.845, 2.907, 6.403], [0.879, 3.417, 11.785], [2.075, 0.031, 9.519], [8.814, 4.104, 5.882], [8.344, 1.584, 5.567], [6.611, 7.559, 8.199], [1.002, 4.284, 5.486], [5.262, 9.753, 6.558], [1.362, 9.98, 6.366], [8.335, 0.04, 6.09], [10.143, 5.045, 5.98], [8.826, 1.365, 12.043], [5.351, 8.254, 5.934], [3.515, 2.727, 13.668], [10.362, 1.211, 12.629], [2.798, 0.661, 8.193], [9.354, 5.116, 12.04], [8.855, 7.328, 15.192], [6.631, 4.822, 11.823], [9.176, 7.733, 5.778], [5.084, 4.227, 6.72], [10.095, 8.07, 7.075], [2.203, 3.553, 6.312], [0.196, 9.522, 7.431], [6.27, 3.27, 6.152], [4.989, 9.603, 8.145], [5.192, 4.885, 12.528], [9.394, 0.018, 7.345], [8.779, 1.356, 10.39], [3.581, 3.672, 9.328], [2.123, 1.965, 6.007], [3.538, 6.523, 10.489], [8.092, 0.289, 13.004], [4.442, 6.201, 11.866], [6.756, 10.362, 6.429], [8.835, 9.25, 5.161], [2.328, 7.459, 10.906], [3.804, 8.737, 12.623], [10.26, 2.956, 8.802], [2.582, 0.539, 6.594], [6.294, 7.138, 6.652], [3.284, 9.966, 10.416], [7.734, 7.048, 5.971], [4.372, 3.499, 12.508], [8.212, 3.921, 10.062], [8.092, 4.214, 11.63], [5.383, 5.35, 14.036], [1.206, 5.979, 12.609], [1.224, 0.998, 10.516], [10.331, 5.324, 7.583], [3.37, 2.378, 10.085], [0.594, 5.168, 10.004], [8.777, 2.612, 9.328], [3.654, 2.357, 18.12], [3.7, 4.014, 5.904], [5.431, 8.33, 9.07], [8.666, 8.029, 20.141], [1.787, 7.431, 22.332], [5.284, 0.748, 23.86], [0.036, 1.061, 22.034], [5.283, 3.555, 23.798], [1.305, 5.381, 16.456], [8.788, 2.181, 22.327], [6.855, 8.95, 19.726], [2.796, 7.508, 14.656], [1.784, 0.748, 23.855], [2.472, 3.624, 16.664], [4.562, 10.34, 17.134], [5.288, 8.808, 23.806], [5.288, 7.432, 22.337], [1.852, 7.817, 20.26], [6.915, 0.682, 15.857], [3.538, 10.096, 23.432], [1.334, 9.604, 15.979], [0.038, 10.098, 23.43], [5.285, 0.375, 12.184], [3.536, 1.062, 22.04], [8.787, 5.995, 23.857], [5.282, 5.994, 23.86], [7.041, 8.84, 21.855], [6.235, 0.793, 13.923], [0.036, 6.314, 22.038], [0.206, 3.437, 19.776], [8.396, 8.888, 15.327], [1.785, 5.994, 23.853], [3.536, 6.315, 22.037], [1.783, 3.555, 23.793], [7.036, 6.316, 22.045], [7.127, 10.398, 18.444], [3.53, 3.584, 21.843], [0.034, 4.844, 23.422], [4.96, 10.214, 19.832], [0.036, 8.835, 21.852], [8.867, 2.42, 20.217], [1.587, 7.503, 16.337], [3.532, 4.845, 23.424], [5.285, 2.18, 22.331], [9.539, 1.137, 15.855], [2.981, 3.797, 14.745], [7.038, 10.098, 23.436], [5.395, 2.567, 20.111], [1.785, 2.18, 22.324], [9.934, 5.253, 17.335], [1.79, 8.806, 23.801], [8.785, 3.556, 23.796], [0.031, 3.586, 21.839], [3.351, 3.611, 19.692], [3.548, 8.766, 19.666], [7.256, 3.609, 19.601], [0.556, 10.106, 18.879], [7.034, 3.589, 21.845], [7.037, 1.066, 22.046], [8.788, 8.807, 23.809], [7.007, 2.867, 14.778], [5.573, 6.73, 16.125], [7.035, 4.845, 23.429], [5.029, 6.431, 18.015], [5.377, 1.167, 18.42], [0.618, 3.128, 17.744], [8.791, 0.749, 23.857], [0.065, 8.412, 19.574], [0.224, 7.262, 17.923], [5.044, 7.551, 20.12], [6.532, 7.866, 18.161], [2.195, 1.657, 16.082], [3.545, 8.838, 21.85], [3.307, 7.79, 17.867], [8.788, 7.434, 22.337], [1.962, 7.731, 12.733], [4.836, 7.448, 14.114], [6.954, 2.526, 17.882], [10.061, 9.968, 14.409], [6.241, 5.162, 18.963], [1.861, 2.25, 20.215], [3.702, 4.836, 17.9], [3.351, 10.495, 15.449], [8.771, 3.949, 16.333], [5.419, 9.491, 14.644], [2.42, 1.712, 12.962], [4.448, 1.644, 14.465], [1.706, 4.752, 19.748], [10.465, 7.472, 15.051], [6.561, 9.224, 16.52], [7.971, 2.201, 16.163], [0.622, 0.92, 17.233], [7.061, 5.107, 15.374], [0.839, 9.022, 12.932], [7.946, 6.543, 14.126], [8.513, 6.478, 16.56]]}, "structure_after_r2SCAN": {"cell_angstrom": [10.5, 10.5, 29.0], "elements": "O O O O O Si O Si O O O O Si O Si O Si O Si O O O O Si O Si Si Si O Si O O O Si O Si Si O Si Si O O Si O O Si O Si O O O O O O O Si Si O O O O Si O O O O O O Si O O Si O Hf O O O O Hf Hf O O Hf O O Hf O O Hf O Hf O O O O O Hf O Hf O O O O O O O Hf O O O Hf Hf Hf O O Hf O Hf Hf O O O Hf Hf Hf O O O O O O Hf Hf Hf O O Hf O O O O O O Hf Ti Yb O Yb O O O Yb O O O O O O Yb Ti Yb Yb O O O", "tags": "000101110101011001100000000101101110000000101101110011000101111110111101122221211211221121212222121122221221211221121212221111222112111211111212111111111111111111111", "positions_angstrom": [[1.98, 3.914, 7.9], [7.871, 2.614, 8.018], [5.545, 5.747, 6.522], [4.296, 7.187, 9.204], [4.013, 0.08, 5.942], [1.15, 1.882, 11.854], [3.149, 5.064, 10.005], [0.418, 5.031, 11.611], [9.98, 6.447, 5.14], [8.265, 2.963, 12.427], [4.756, 4.007, 8.289], [9.032, 4.788, 18.974], [0.583, 4.335, 8.629], [5.642, 8.883, 10.58], [4.471, 9.717, 11.437], [0.914, 9.46, 8.879], [7.845, 2.907, 6.403], [0.746, 3.437, 11.765], [2.051, 0.052, 9.517], [8.814, 4.104, 5.882], [8.344, 1.584, 5.567], [6.611, 7.559, 8.199], [1.002, 4.284, 5.486], [5.262, 9.753, 6.558], [1.362, 9.98, 6.366], [8.335, 0.04, 6.09], [10.143, 5.045, 5.98], [8.79, 1.479, 12.066], [5.351, 8.254, 5.934], [3.465, 2.781, 13.609], [10.32, 1.222, 12.635], [2.798, 0.661, 8.193], [9.34, 5.297, 11.961], [8.723, 7.376, 15.09], [6.601, 4.876, 11.764], [9.176, 7.733, 5.778], [5.084, 4.227, 6.72], [10.095, 8.07, 7.075], [2.203, 3.553, 6.312], [0.196, 9.522, 7.431], [6.27, 3.27, 6.152], [4.989, 9.603, 8.145], [5.16, 4.918, 12.469], [9.394, 0.018, 7.345], [8.725, 1.433, 10.418], [3.55, 3.698, 9.307], [2.123, 1.965, 6.007], [3.496, 6.561, 10.457], [8.005, 0.427, 13.007], [4.406, 6.245, 11.831], [6.756, 10.362, 6.429], [8.835, 9.25, 5.161], [2.282, 7.501, 10.857], [3.776, 8.761, 12.584], [10.26, 2.956, 8.802], [2.582, 0.539, 6.594], [6.294, 7.138, 6.652], [3.264, 9.996, 10.404], [7.734, 7.048, 5.971], [4.346, 3.526, 12.445], [8.225, 4.006, 10.03], [8.099, 4.346, 11.593], [5.323, 5.366, 13.982], [1.248, 5.983, 12.591], [1.173, 1.009, 10.501], [10.331, 5.324, 7.583], [3.294, 2.41, 10.064], [0.618, 5.191, 9.984], [8.762, 2.663, 9.335], [3.507, 2.421, 18.014], [3.7, 4.014, 5.904], [5.432, 8.336, 9.069], [8.525, 8.137, 20.017], [1.626, 7.521, 22.201], [5.123, 0.838, 23.729], [-0.125, 1.152, 21.903], [5.122, 3.645, 23.667], [1.181, 5.455, 16.321], [8.626, 2.271, 22.196], [6.685, 9.012, 19.623], [2.73, 7.608, 14.625], [1.623, 0.838, 23.724], [2.348, 3.694, 16.554], [4.426, 10.409, 17.022], [5.127, 8.898, 23.675], [5.127, 7.522, 22.206], [1.707, 7.826, 20.153], [6.807, 0.728, 15.829], [3.376, 10.187, 23.3], [1.197, 9.665, 15.89], [-0.123, 10.189, 23.299], [5.238, 0.426, 12.153], [3.375, 1.153, 21.909], [8.626, 6.086, 23.726], [5.121, 6.085, 23.729], [6.88, 8.93, 21.724], [6.146, 0.855, 13.901], [-0.125, 6.405, 21.907], [0.054, 3.526, 19.66], [8.25, 8.932, 15.228], [1.624, 6.085, 23.722], [3.375, 6.405, 21.906], [1.622, 3.645, 23.662], [6.875, 6.406, 21.914], [6.97, 10.467, 18.373], [3.369, 3.675, 21.712], [-0.127, 4.934, 23.291], [4.781, 10.282, 19.701], [-0.125, 8.925, 21.721], [8.714, 2.501, 20.104], [1.471, 7.563, 16.257], [3.372, 4.935, 23.293], [5.124, 2.271, 22.2], [9.453, 1.151, 15.824], [2.922, 3.867, 14.665], [6.877, 10.188, 23.305], [5.242, 2.626, 19.997], [1.624, 2.27, 22.193], [9.83, 5.3, 17.22], [1.629, 8.896, 23.67], [8.624, 3.647, 23.665], [-0.13, 3.676, 21.708], [3.198, 3.676, 19.573], [3.346, 8.862, 19.542], [7.105, 3.682, 19.487], [0.661, 10.074, 18.779], [6.874, 3.679, 21.714], [6.876, 1.156, 21.915], [8.627, 8.897, 23.678], [6.908, 2.877, 14.687], [5.443, 6.763, 16.069], [6.874, 4.936, 23.298], [4.871, 6.51, 17.949], [5.229, 1.224, 18.311], [0.509, 3.21, 17.634], [8.63, 0.839, 23.726], [-0.051, 8.447, 19.464], [0.092, 7.308, 17.82], [4.851, 7.639, 19.993], [6.395, 7.913, 18.077], [2.092, 1.719, 15.968], [3.384, 8.929, 21.719], [3.143, 7.858, 17.753], [8.627, 7.524, 22.206], [1.933, 7.779, 12.695], [4.781, 7.47, 14.063], [6.801, 2.607, 17.784], [9.97, 9.986, 14.362], [6.065, 5.218, 18.872], [1.694, 2.331, 20.09], [3.546, 4.905, 17.814], [3.227, 10.521, 15.324], [8.667, 3.991, 16.247], [5.326, 9.535, 14.588], [2.371, 1.77, 12.91], [4.371, 1.689, 14.423], [1.55, 4.82, 19.635], [10.334, 7.558, 14.96], [6.439, 9.274, 16.448], [7.889, 2.234, 16.099], [0.577, 0.977, 17.171], [6.947, 5.13, 15.339], [0.809, 9.085, 12.906], [7.792, 6.581, 14.046], [8.403, 6.515, 16.456]]}, "run_times": ["melt and quench of 2 cells with the learned potential PET-MAD, 64 runs (165 atoms): 2,220 to 6,643 s each on 4 vCPUs (AMD EPYC, Intel Xeon).", "r²SCAN relaxation in VASP, 127 runs (165 atoms): 1,233 to 15,288 s each on 16 vCPUs (AMD EPYC, Intel Xeon).", "HSE06 single point in VASP, 4 runs (165 atoms): 1,239 to 1,842 s each on 16 vCPUs (AMD EPYC, Intel Xeon)."]}